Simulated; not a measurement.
{"formula": "Rb2Mo(IO3)6", "space_group": "R-3", "property": "orbital make-up of the electronic states", "method": {"name": "r²SCAN, with Löwdin's projections of the states", "program": "our DFT code", "known_error": "In our tests on 61 crystals, our DFT code and VASP agreed within 0.05 eV on a centre and 1 point on a share nine times in ten, but another choice of orbitals often changes a share by 10 to 60% of itself, and typically moves a centre by 0.1 eV, or by 0.3 for an early metal's d and 0.7 for a metal's p."}, "notes": ["Our DFT code projects the states on free atoms' orbitals, made orthogonal by Löwdin's method, and our own script averages over energy, so counts and shares are approximate.", "A shell's centre is the mean energy of the middle 80% of its filled states, over all its element's atoms, and its marks are the means around their 10% and 90% points. Its count includes its share of the bonds, so a formally empty shell has one too.", "What a shell has below the lowest energy that is counted, as in the 2s bands of N, O and F, is left out, so its count can be short.", "Energies are from the valence-band top, and states are counted down to −12 eV, or −17 for Rb 4p. A shell may have gaps between its marks, so its centre is a mean and needn't be a level. Weight in a distant band can pull a mark far out, and the centre too.", "The shares of the highest filled and the lowest empty state are means over any states that are degenerate with them. Those within 0.3 eV can differ, since a flatter band nearby can outweigh that state.", "The rest of the states lies in shells that aren't named, such as most elements' outer s, or in no orbital, as between the atoms. Most metals' empty p shells aren't projected on, so their neighbours' counts and shares take in part of that weight.", "These states are calculated without spin–orbit coupling, which would split I 5p and Rb 4p.", "The remaining notes are on the crystal's structure and ground state.", "r²SCAN can choose the wrong magnetic order, or give one to a crystal that really has none."], "caution": "The crystal's structure or ground state is in some doubt; see the notes after the results.", "values": {"filled_shells": {"Rb 4p": {"electrons_per_atom": 6.0, "centre_eV": -9.92, "lower_mark_eV": -10.1, "upper_mark_eV": -9.7}, "Mo 4d": {"electrons_per_atom": 3.7, "centre_eV": -3.74, "lower_mark_eV": -7.9, "upper_mark_eV": 0.0}, "I 5p": {"electrons_per_atom": 2.1, "centre_eV": -6.67, "lower_mark_eV": -8.1, "upper_mark_eV": -3.6}, "O 2p": {"electrons_per_atom": 4.8, "centre_eV": -4.02, "lower_mark_eV": -7.2, "upper_mark_eV": -2.4}}, "shares_within_0.3_eV_of_the_valence_band_top_percent": {"Mo 4d": 58, "O 2p": 27, "I 5p": 8, "the rest": 6}, "shares_within_0.3_eV_of_the_conduction_band_bottom_percent": {"Mo 4d": 65, "O 2p": 25, "I 5p": 5, "the rest": 5}, "shares_of_the_highest_filled_state_percent": {"Mo 4d": 58, "O 2p": 28, "I 5p": 8, "the rest": 6}, "shares_of_the_lowest_empty_state_percent": {"Mo 4d": 65, "O 2p": 25, "I 5p": 5, "the rest": 5}}, "structure": {"cell": {"a": 11.508, "c": 11.505}, "sites": [["Rb", "6c", 0, 0, 0.3329], ["Mo", "3a", 0, 0, 0], ["I", "18f", 0.0182, 0.4063, 0.7772], ["O", "18f", 0.0467, 0.5739, 0.3599], ["O", "18f", 0.0663, 0.5413, 0.122], ["O", "18f", 0.074, 0.1612, 0.1048]], "relaxed_in": "r²SCAN", "starting_structure": "a measured one from the Crystallography Open Database"}, "ground_state": {"method": "r²SCAN", "program": "our DFT code", "energy_above_hull_meV_per_atom": 57, "magnetic_order": "antiferromagnetic"}, "notes_on_the_results": {"notes": ["The highest energy at which Rb 4p holds most of the states is −9.86 eV, and the next band begins 1.35 eV above that.", "The remaining notes are on the crystal's structure and ground state.", "Without a U, the gap in r²SCAN of a compound with moments on an open d shell can be several times too narrow."]}, "run_times": {"this_property": ["Our DFT code, r²SCAN single point with density of states (54 atoms, 4×4×4 k-mesh, 6×6×6 k-mesh for the density of states, spin-polarised): 6.5 min on 16 vCPUs (AMD EPYC)."]}}